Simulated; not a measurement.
{"formula": "Cs3CoBr5", "space_group": "I4/mcm", "property": "relaxed structure and formation energy", "method": {"name": "r²SCAN+U+rVV10 (U = 2.3 eV on Co)", "program": "dft", "known_error": "On oxides and halides with a U in our tests, it missed measured formation enthalpies by 0.03 eV per atom and volumes by 2% on average. Its competing phases and elements may have used one too. Put on one zero, their energies agreed within 0.13 meV per atom in nine of ten, but about one magnetic run in fifty ended in another state."}, "notes": ["A learned potential took the relaxation's first steps, and DFT finished it. No distortion of lower symmetry was looked for, except any that an order of spins or orbitals brings, so the crystal may be unstable against one.", "The hull is built from a list of measured and predicted phases of these elements, in the same method. Most of those were relaxed by a learned potential and then loosely by DFT, which in a few left the potential's cell as it was.", "The energies of the metals with a U, and of O₂, F₂ and Cl₂, each have a shift that is fitted to measured formation enthalpies.", "A label such as Cs1 counts that element's sites, in the structure's order.", "The formation energy is relative to bcc Cs, Co's fitted energy and solid Br₂.", "Our list of phases has no other structure of this formula, so none was compared.", "In our tests on five chlorides and bromides, the gap in r²SCAN with a U was up to 1.5 eV too narrow.", "r²SCAN+U+rVV10 can choose the wrong magnetic order, or give one to a crystal that really has none."], "caution": "Some of these results are doubtful; see the notes after them.", "structure": {"cell": {"a": 9.471, "c": 15.133}, "sites": [["Cs", "4a", 0, 0, 0.25], ["Cs", "8h", 0.1577, 0.6577, 0], ["Co", "4b", 0, 0.5, 0.25], ["Br", "4c", 0, 0, 0], ["Br", "16l", 0.1453, 0.6453, 0.3437]], "relaxed_in": "r²SCAN+U+rVV10 (U = 2.3 eV on Co)", "before_relaxation": {"source": "a measured one from the Crystallography Open Database", "space_group": "I4/mcm", "cell": {"a": 9.46, "c": 15.04}, "sites": [["Cs", "4a", 0, 0, 0.25], ["Cs", "8h", 0.1589, 0.6589, 0], ["Co", "4b", 0, 0.5, 0.25], ["Br", "4c", 0, 0, 0], ["Br", "16l", 0.1447, 0.6447, 0.3442]]}}, "values": {"formation_energy_eV_per_atom": -1.639, "energy_above_hull_meV_per_atom": 0, "band_gap_eV": 3.09, "gap_is_direct": false, "least_direct_gap_eV": 3.12, "density_g_per_cm3": 4.19, "volume_Å3_per_atom": 37.71, "magnetic_order": "ferromagnetic", "kind_of_order_is_decided_in_this_method": false, "net_moment_μB_per_formula_unit": 3.0, "dimensions_of_bonding": 3, "is_polar": false, "nearest_neighbours_Å": {"Co–Br": 2.41, "Cs–Br": 3.54}, "neighbours": {"Cs1": "10 Br (2 at 3.78 and 8 at 3.90 Å)", "Cs2": "8 Br (2 at 3.54, 2 at 3.57 and 4 at 3.72 Å)", "Co": "4 Br at 2.41 Å [CoBr₄ tetrahedron]", "Br1": "6 Cs (4 at 3.57 and 2 at 3.78 Å)", "Br2": "1 Co at 2.41 Å and 5 Cs (1 at 3.54, 2 at 3.72 and 2 at 3.90 Å)"}, "lowest_mixture_of_other_formulas": [{"formula": "Cs2CoBr4", "space_group": "Pnma", "share_of_atoms": 0.778, "formation_energy_eV_per_atom": -1.516, "structure_is_from": "the Materials Project"}, {"formula": "CsBr", "space_group": "Pm-3m", "share_of_atoms": 0.222, "formation_energy_eV_per_atom": -2.06, "structure_is_from": "the Materials Project"}], "energy_above_that_mixture_meV_per_atom": -2}, "measured": ["Measured at 4 K: a = 9.460 Å and c = 15.040 Å (Figgis and Reynolds, Australian Journal of Chemistry 34, 2495, 1981; COD 1529929). The relaxed volume is 0.8% larger. In the measured cell, the relaxed fractional coordinates put every atom within 0.02 Å of its measured place.", "The measured magnetic order is antiferromagnetic, from the specific heat (Wielinga et al., Physica, 1967).", "A real order can be non-collinear, or repeat over a longer distance than any of the few arrangements that are calculated.", "Measured: volume 37.39 Å³/atom (diffraction)."], "notes_on_the_results": {"notes": ["The lowest orders that were compared lie within 1 meV per magnetic atom of each other, so in this method the crystal would order only below about 10 K, if at all, unless other pairs of spins couple more strongly.", "The relaxed crystal is itself among the listed phases, one from the Materials Project, and the Materials Project or the COD lists a sample in its space group.", "The magnetic order is undecided, since the lowest states are too close to rank with confidence.", "The gap depends on the order: in r²SCAN+U+rVV10 and on the same k-points, another state, with opposed spins and no net moment, has a gap that is 0.08 eV wider.", "Occupations of the d shells' natural orbitals, out of 1 for each spin, with U = 2.3 eV on Co: Co, majority 1.00 × 5 and minority 0.99 × 2, 0.12 × 2, 0.11.", "The electrons with a U may settle in several states, and this is the lowest that a search found in this cell.", "The band gap is indirect, from the zone-boundary point k = (0.5, 0.5, 0) to the zone-boundary point k = (0, 0, 1). Both edges of the gap belong to the minority spin. The least direct gap within one spin lies at the zone-boundary point k = (0, 0, 1). Here k is in the reciprocal axes of the conventional cell."]}, "run_times": {"relaxation_and_ground_state": ["r²SCAN+U+rVV10 single point, 7 runs (18 atoms, spin-polarised): from 19 s to 25 s (both of those: 16 k-points, light settings) on 4 vCPUs (AMD EPYC), summing to 2.5 min.", "r²SCAN+U+rVV10 single point, 6 runs (spin-polarised, light settings): from 11 s (36 atoms, 8 k-points) to 20 s (36 atoms, 16 k-points) on 16 vCPUs (AMD EPYC), summing to 87 s.", "r²SCAN+U+rVV10 search for the lowest filling of the orbitals, 2 runs (18 atoms, 9 k-points, spin-polarised, light settings): 37 s to 2.5 min each on 4 vCPUs (AMD EPYC).", "r²SCAN+U+rVV10 relaxation, 3 runs (18 atoms, spin-polarised): from 18 s to 35 s (both of those: 75 k-points, 2 steps) on 16 vCPUs (AMD EPYC), summing to 78 s.", "r²SCAN+U+rVV10 single point (18 atoms, 16 k-points, light settings): 27 s on 4 vCPUs (AMD EPYC).", "r²SCAN+U+rVV10 single point with band energies, 3 runs (18 atoms, 75 k-points, spin-polarised): from 17 s (bands at 12 k-points) to 30 s (bands at 33 k-points) on 16 vCPUs (AMD EPYC), summing to 75 s.", "Together these used 88 vCPU-minutes."]}}